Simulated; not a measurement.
{"formula": "Ba7SiN6", "space_group": "Pbcn", "property": "Bader charges", "method": {"name": "r²SCAN, with Bader's analysis of the density", "program": "our DFT code", "known_error": "In our tests on over 100 crystals, our DFT code's and VASP's mean charges of an element differed by 0.01 e in the median, and by about 0.3 e at most, in perchlorates, where our DFT code's match a calculation with all the electrons."}, "notes": ["Sites are numbered by element in the order of the structure's list, and are given only where an element's atoms differ by 0.05 e or more.", "A Bader charge is not an oxidation state: in a salt it's usually smaller, and in an alloy it also counts how the atoms share the space.", "Our own script averages the atoms' charges, and gives any maximum of the density on a bond between two like atoms of a non-metal or metalloid to those atoms.", "The remaining notes are on the crystal's structure and ground state.", "The gap in r²SCAN is typically 20 to 30% too narrow, by our tests."], "values": {"mean_charges_e": {"Ba": 1.27, "Si": 3.02, "N": -1.99}, "charges_of_unlike_sites_e": {"Ba1": 1.3, "Ba2": 1.3, "Ba3": 1.27, "Ba4": 1.24, "N1": -2.08, "N2": -2.07, "N3": -1.81}, "mean_basin_volumes_Å3": {"Ba": 26.0, "Si": 3.9, "N": 19.3}}, "structure": {"cell": {"a": 12.306, "b": 6.896, "c": 14.204}, "sites": [["Ba", "4c", 0, 0.0739, 0.25], ["Ba", "8d", 0.0386, 0.2447, 0.5183], ["Ba", "8d", 0.2102, 0.3978, 0.1328], ["Ba", "8d", 0.2211, 0.3526, 0.8735], ["Si", "4c", 0, 0.5891, 0.25], ["N", "8d", 0.0404, 0.4391, 0.3477], ["N", "8d", 0.1117, 0.2586, 0.7132], ["N", "8d", 0.1632, 0.112, 0.0043]], "relaxed_in": "r²SCAN", "starting_structure": "a calculated one from the Materials Project"}, "ground_state": {"method": "r²SCAN", "program": "our DFT code", "energy_above_hull_meV_per_atom": 43, "magnetic_order": "none"}, "run_times": {"this_property": ["Our DFT code, r²SCAN single point with Bader charges (56 atoms, 32 k-points): 64 s on 16 vCPUs (Intel Xeon)."]}}